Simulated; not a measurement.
{"property": "hyperfine couplings of a paramagnetic defect, as ESR and ENDOR would see them", "host": "wurtzite AlN", "formula": "AlN", "defect": "B on a site of Al next to Ca on a site of Al", "symbol": "B_Al–Ca_Al", "charge": 1, "spin_S": "1", "method": "Every coupling is calculated by DFT, and not measured, in the plane-wave PAW program VASP 6.6.1 (a patched build), with the tensors as in Szász, Hornos, Marsman and Gali (Phys. Rev. B 88, 075202). Each is under its method's name: the screened hybrid HSE06; DD-PBE0, an unscreened hybrid with a share of 1/ε∞ = 0.236 of exact exchange (with ε∞ from r²SCAN in our DFT code); the meta-GGA r²SCAN; or the GGA PBEsol. With less exact exchange a trapped carrier tends to spread further. The cell has 160 sites, on r²SCAN's lattice from our DFT code, with the Γ point alone, a cutoff of 400 eV and the PAW files Al_GW, B, Ca_sv_GW and N. The starting structure and the spin came from an earlier search over sites, shapes and spins, in r²SCAN and HSE06 in our DFT code. HSE06 relaxed it at that spin, aiming at forces under 0.05 eV/Å. Each method was then made self-consistent at that one structure and spin, from HSE06's orbitals. To show the one k-point's error, which is probably smaller in the hybrids, PBEsol was also run on a 2×2×2 Monkhorst–Pack mesh. The contact term includes VASP's perturbative term for the core's polarisation at B and N, which VASP finds with a GGA's potential in every method. It leaves out the frozen core's polarisation at Al and Ca. No zero-field splitting is given, since this method can't give one for spins on heavier atoms or on separate anions. The calculation is scalar-relativistic, with no spin–orbit coupling, and so has no g shift and no orbital term. It has no vibrations either. Nuclear spins, moments and abundances are from EasySpin's table, after Stone (IAEA INDC(NDS)-0658 and 0650).", "lab_check": "For nuclei other than transition-metal guests' own, the method passed its check against 73 measured couplings of 45 centres: HSE06's median error in a coupling's size was 7%, with 65 within 30%. DD-PBE0's was 7%, r²SCAN's 10% and PBEsol's 19%. HSE06's median error in 16 measured quadrupole couplings' sizes was 8%, and 58 of 71 centres had the point group of their source's model. Signs weren't checked, and many of the measured values were read from abstracts or from others' tables. Another 8 measured centres have no finished calculation.", "known_error": "In tests in HSE06 on a few centres, the largest coupling of the atom with the most spin changed by up to 7% in a cell twice as large (5 centres, in SiC, AlN, Si₃N₄ and HfO₂), by up to 3% with a higher cutoff and finer grids (9 centres), and by under 1% when relaxed further (10). In the first two of those tests, weaker couplings changed by up to 11% and 6%. All of those were at the Γ point. For five more centres in smaller cells of InGaZnO₄, In₂O₃ and ZnO, three of them at a mean-value point, the higher cutoff and finer grids changed none by over 4%. In narrower gaps the spin reaches further, and the errors are larger: for Se⁺ in Si, in PBEsol, 512 sites on a mesh changed the nearest Si's coupling by about 20%, and a weaker one by over a factor of two. Each PAW file was tested on a few small radicals or free ions, against all-electron X2C in PySCF in the same functional, with the coupling's operator by our own code. Each isotope below has VASP's error in a for the worst test with s-like spin, and for the worst with pure p or d spin, whose a comes from polarisation alone, where there was such a test. Those errors are percentages of the all-electron HSE06 value, and a positive one lies on the side away from zero. With p or d spin, much of r²SCAN's and PBEsol's difference from HSE06 in a is this error in the core's treatment, so b and the atoms' spins compare the functionals more fairly. The field gradients weren't tested in that way. Quadrupole couplings of B, Zn, Ga, Ge and In may be somewhat off. Searching 61 defects again, with three times the random moves, found a lower state at 7 of their 183 stable charges (4%).", "definitions": "Couplings are for H = S·A·I, with the state's whole spin S, and include the sign of the isotope's magnetic moment. The isotropic part a is the contact term. The axial part b is half of the dipolar principal value of largest size, so an axial tensor has a + 2b along its axis and a − b across it. At g = 2, 28.0 MHz splits a line by 1 mT. Vzz is the electric field gradient's principal value of largest size, and η is |Vxx − Vyy|/|Vzz|. In the methods other than HSE06, b and Vzz are from the principal values whose axes lie nearest to HSE06's. An atom's spin is the net spin, in electrons, of all the space that is nearer to it than to any other atom, so a vacancy's is shared among its neighbours. The parts by angular momentum are those within its PAW sphere, which misses much of a diffuse orbital and can take in some of a neighbour's. Places are in Å from the defect's middle. They and the axes are in the Cartesian frame of the primitive cell below. A small v is a vacancy.", "notes": ["The quadrupole coupling of Al may be somewhat too small, through its PAW file."], "structure_in_HSE06": {"in_words": "One B lies 0.64 Å from a 4-fold site of Al, with 3 N at 1.45 to 1.54 Å. One Ca lies on a 4-fold site of Al, with 5 N at 2.18 to 2.92 Å. Those two atoms are 3.17 Å apart.", "atoms_as_element_x_y_z_spin": ["B 1.03 0.56 -1.07 0.00", "Ca -1.03 -0.56 1.07 0.05", "N 0.84 0.45 0.36 0.03", "N 1.93 -0.48 -1.75 0.01", "N 0.59 1.86 -1.75 0.01", "N -1.07 -2.69 0.62 0.01", "N -2.97 0.45 0.56 0.74", "N -1.06 -0.64 3.33 0.01", "Al 3.63 0.28 -1.20 0.00", "Al 2.11 2.96 -1.20 0.00", "N -1.32 -0.80 -1.82 0.83"]}, "spin_on_all_atoms_by_element": {"HSE06": {"Al": 0.0, "B": 0.0, "Ca": 0.05, "N": 1.95}, "DD-PBE0": {"Al": 0.01, "B": 0.0, "Ca": 0.05, "N": 1.95}, "r²SCAN": {"Al": 0.0, "B": 0.0, "Ca": 0.05, "N": 1.96}, "PBEsol": {"Al": 0.04, "B": 0.0, "Ca": 0.05, "N": 1.91}, "PBEsol on the mesh": {"Al": 0.04, "B": 0.0, "Ca": 0.04, "N": 1.91}}, "isotopes": {"⁴³Ca": {"I": "7/2", "γ/2π_MHz/T": -2.869, "Q_barn": -0.0408, "natural_abundance_percent": 0.135, "tests_on_radicals": {"with s-like spin": {"all_electron_a_in_HSE06_MHz": -299, "VASP's_error_percent": {"HSE06": 2, "r²SCAN": 3, "PBEsol": 3}}, "VASP's_error_in_b_in_HSE06_percent": -3}}, "¹¹B": {"I": "3/2", "γ/2π_MHz/T": 13.663, "Q_barn": 0.04059, "natural_abundance_percent": 80.1, "tests_on_radicals": {"with s-like spin": {"all_electron_a_in_HSE06_MHz": 375, "VASP's_error_percent": {"HSE06": 1, "r²SCAN": 2, "PBEsol": 4}}, "with pure p spin": {"all_electron_a_in_HSE06_MHz": -22.0, "VASP's_error_percent": {"HSE06": 99, "r²SCAN": -81, "PBEsol": 5}}, "VASP's_error_in_b_in_HSE06_percent": 2}}, "¹⁴N": {"I": "1", "γ/2π_MHz/T": 3.078, "Q_barn": 0.02044, "natural_abundance_percent": 99.632, "tests_on_radicals": {"with s-like spin": {"all_electron_a_in_HSE06_MHz": 127, "VASP's_error_percent": {"HSE06": 2, "r²SCAN": 13, "PBEsol": 5}}, "with pure p spin": {"all_electron_a_in_HSE06_MHz": 26.2, "VASP's_error_percent": {"HSE06": 6, "r²SCAN": 67, "PBEsol": 22}}, "VASP's_error_in_b_in_HSE06_percent": 3}}, "²⁷Al": {"I": "5/2", "γ/2π_MHz/T": 11.103, "Q_barn": 0.1466, "natural_abundance_percent": 100.0, "tests_on_radicals": {"with s-like spin": {"all_electron_a_in_HSE06_MHz": 640, "VASP's_error_percent": {"HSE06": -1, "r²SCAN": -5, "PBEsol": 0}}, "with pure p spin": {"all_electron_a_in_HSE06_MHz": -118, "VASP's_error_percent": {"HSE06": 4, "r²SCAN": 11, "PBEsol": -4}}, "VASP's_error_in_b_in_HSE06_percent": 0}}}, "about_the_shells": "No symmetry was imposed on the runs. The approximate point group has those of the crystal's operations that keep the nearby atoms within 0.07 Å (0.2 Å in a flexible network, if its bonds match), and the main spins and their couplings within 15%, in HSE06 or on a mesh if one was run. Spins and tensors are averaged over it, since the supercell and its k-point often have less symmetry than the defect. Where they split like nuclei by more than that, the group found is too low. A shell is the nuclei of one element that lie about as far from the defect's middle and whose principal values match within about 5% of the largest, by symmetry or by chance. Its values are their mean, and its place, neighbours and axis are those of one of them. Only the defect's own atoms, those with the most spin and the most strongly coupled are given, and none that lies nearly as close to the defect's image in the next cell. The values are for one frozen structure, whose spin can be gathered on fewer atoms than ESR finds. A real centre that hops or tunnels between like distortions shows their average, and one on another of the host's sites may differ.", "approximate_point_group": "C1", "shells": [{"nucleus": "⁴³Ca", "count": 1, "role": "the defect's own", "place_Å": "-1.03 -0.56 1.07", "from_the_nearest_atom_with_the_most_spin_Å": 2.92, "neighbours": "5 N at 2.18 to 2.92 Å", "spin_on_each_atom": {"HSE06": 0.048, "DD-PBE0": 0.048, "r²SCAN": 0.046, "PBEsol": 0.046, "PBEsol on the mesh": 0.045}, "spin_in_its_sphere_in_HSE06": {"s": 0.006, "p": 0.011, "d": 0.031}, "isotropic_a_MHz": {"HSE06": -8.86, "DD-PBE0": -8.67, "r²SCAN": -5.38, "PBEsol": 1.81, "PBEsol on the mesh": 0.58}, "axial_b_MHz": {"HSE06": -3.36, "DD-PBE0": -3.36, "r²SCAN": -3.31, "PBEsol": -3.15, "PBEsol on the mesh": -3.11}, "principal_values_in_HSE06_MHz": [-15.6, -5.69, -5.32], "axis_of_b_in_HSE06": "0.86 -0.45 0.22", "quadrupole_coupling_eQVzz/h_MHz": {"HSE06": -4.13, "DD-PBE0": -4.14, "r²SCAN": -3.79, "PBEsol": -3.35, "PBEsol on the mesh": -3.28}, "η_in_HSE06": 0.48}, {"nucleus": "¹¹B", "count": 1, "role": "the defect's own", "place_Å": "1.03 0.56 -1.07", "from_the_nearest_atom_with_the_most_spin_Å": 2.82, "neighbours": "3 N at 1.45 to 1.54 Å", "spin_on_each_atom": {"HSE06": -0.001, "DD-PBE0": -0.001, "r²SCAN": -0.003, "PBEsol": 0.003, "PBEsol on the mesh": 0.002}, "spin_in_its_sphere_in_HSE06": {"p": -0.004}, "isotropic_a_MHz": {"HSE06": 0.36, "DD-PBE0": 0.38, "r²SCAN": 0.21, "PBEsol": 0.85, "PBEsol on the mesh": 0.38}, "core's_part_of_a_in_HSE06_MHz": 0.41, "axial_b_MHz": {"HSE06": 0.35, "DD-PBE0": 0.34, "r²SCAN": 0.28, "PBEsol": 0.33, "PBEsol on the mesh": 0.31}, "principal_values_in_HSE06_MHz": [1.05, 0.16, -0.14], "axis_of_b_in_HSE06": "0.92 0.37 0.13", "quadrupole_coupling_eQVzz/h_MHz": {"HSE06": 3.48, "DD-PBE0": 3.47, "r²SCAN": 3.45, "PBEsol": 3.2, "PBEsol on the mesh": 3.2}, "η_in_HSE06": 0.25}, {"nucleus": "¹⁴N", "count": 1, "role": "the one with the most spin in HSE06", "place_Å": "-1.32 -0.80 -1.82", "neighbours": "3 Al at 1.88 to 1.95 Å and 1 Ca at 2.92 Å", "spin_on_each_atom": {"HSE06": 0.825, "DD-PBE0": 0.823, "r²SCAN": 0.793, "PBEsol": 0.69, "PBEsol on the mesh": 0.691}, "spin_in_its_sphere_in_HSE06": {"s": 0.02, "p": 0.52}, "isotropic_a_MHz": {"HSE06": 13.2, "DD-PBE0": 12.9, "r²SCAN": 24.3, "PBEsol": 8.91, "PBEsol on the mesh": 9.05}, "core's_part_of_a_in_HSE06_MHz": -18.7, "axial_b_MHz": {"HSE06": 18.3, "DD-PBE0": 18.3, "r²SCAN": 17.8, "PBEsol": 14.8, "PBEsol on the mesh": 14.8}, "principal_values_in_HSE06_MHz": [49.8, -5.67, -4.51], "axis_of_b_in_HSE06": "0.82 0.50 0.29", "quadrupole_coupling_eQVzz/h_MHz": {"HSE06": 5.46, "DD-PBE0": 5.46, "r²SCAN": 5.22, "PBEsol": 4.39, "PBEsol on the mesh": 4.4}, "η_in_HSE06": 0.09}, {"nucleus": "¹⁴N", "count": 1, "place_Å": "-2.97 0.45 0.56", "from_the_nearest_atom_with_the_most_spin_Å": 3.15, "neighbours": "3 Al at 1.90 to 1.92 Å and 1 Ca at 2.25 Å", "spin_on_each_atom": {"HSE06": 0.744, "DD-PBE0": 0.741, "r²SCAN": 0.685, "PBEsol": 0.539, "PBEsol on the mesh": 0.534}, "spin_in_its_sphere_in_HSE06": {"s": 0.017, "p": 0.488}, "isotropic_a_MHz": {"HSE06": 11.0, "DD-PBE0": 10.7, "r²SCAN": 20.3, "PBEsol": 6.98, "PBEsol on the mesh": 6.82}, "core's_part_of_a_in_HSE06_MHz": -17.5, "axial_b_MHz": {"HSE06": 17.6, "DD-PBE0": 17.6, "r²SCAN": 16.6, "PBEsol": 12.6, "PBEsol on the mesh": 12.4}, "principal_values_in_HSE06_MHz": [46.2, -6.76, -6.6], "axis_of_b_in_HSE06": "0.84 -0.47 0.26", "quadrupole_coupling_eQVzz/h_MHz": {"HSE06": 5.18, "DD-PBE0": 5.16, "r²SCAN": 4.67, "PBEsol": 3.39, "PBEsol on the mesh": 3.32}, "η_in_HSE06": 0.03}, {"nucleus": "²⁷Al", "count": 1, "place_Å": "-2.77 0.30 -1.34", "from_the_nearest_atom_with_the_most_spin_Å": 1.88, "neighbours": "4 N at 1.84 to 1.92 Å", "spin_on_each_atom": {"HSE06": 0.001, "DD-PBE0": 0.001, "r²SCAN": -0.004, "PBEsol": 0.004, "PBEsol on the mesh": 0.003}, "spin_in_its_sphere_in_HSE06": {"s": -0.006, "p": -0.01, "d": 0.009}, "isotropic_a_MHz": {"HSE06": -26.0, "DD-PBE0": -25.8, "r²SCAN": -26.0, "PBEsol": -20.0, "PBEsol on the mesh": -19.8}, "axial_b_MHz": {"HSE06": 1.08, "DD-PBE0": 1.07, "r²SCAN": 0.82, "PBEsol": 0.64, "PBEsol on the mesh": 0.63}, "principal_values_in_HSE06_MHz": [-27.5, -26.7, -23.9], "axis_of_b_in_HSE06": "-0.54 0.52 0.66", "quadrupole_coupling_eQVzz/h_MHz": {"HSE06": -8.74, "DD-PBE0": -8.73, "r²SCAN": -8.05, "PBEsol": -7.48, "PBEsol on the mesh": -7.5}, "η_in_HSE06": 0.78}, {"nucleus": "²⁷Al", "count": 1, "place_Å": "-4.27 -0.70 1.32", "from_the_nearest_atom_with_the_most_spin_Å": 4.31, "neighbours": "4 N at 1.87 to 1.90 Å", "spin_on_each_atom": {"HSE06": -0.005, "DD-PBE0": -0.005, "r²SCAN": -0.006, "PBEsol": -0.001, "PBEsol on the mesh": -0.001}, "spin_in_its_sphere_in_HSE06": {"s": -0.003, "p": -0.006, "d": 0.004}, "isotropic_a_MHz": {"HSE06": -14.5, "DD-PBE0": -14.4, "r²SCAN": -13.5, "PBEsol": -9.9, "PBEsol on the mesh": -10.2}, "axial_b_MHz": {"HSE06": 0.52, "DD-PBE0": 0.52, "r²SCAN": 0.37, "PBEsol": 0.3, "PBEsol on the mesh": 0.3}, "principal_values_in_HSE06_MHz": [-15.3, -14.8, -13.5], "axis_of_b_in_HSE06": "0.74 0.50 -0.45", "quadrupole_coupling_eQVzz/h_MHz": {"HSE06": 6.67, "DD-PBE0": 6.66, "r²SCAN": 5.96, "PBEsol": 5.3, "PBEsol on the mesh": 5.3}, "η_in_HSE06": 0.43}, {"nucleus": "²⁷Al", "count": 1, "place_Å": "-2.65 2.17 1.32", "from_the_nearest_atom_with_the_most_spin_Å": 4.52, "neighbours": "4 N at 1.86 to 1.91 Å", "spin_on_each_atom": {"HSE06": -0.004, "DD-PBE0": -0.004, "r²SCAN": -0.005, "PBEsol": -0.001, "PBEsol on the mesh": -0.001}, "spin_in_its_sphere_in_HSE06": {"s": -0.003, "p": -0.006, "d": 0.003}, "isotropic_a_MHz": {"HSE06": -14.0, "DD-PBE0": -13.9, "r²SCAN": -13.3, "PBEsol": -9.99, "PBEsol on the mesh": -9.63}, "axial_b_MHz": {"HSE06": 0.5, "DD-PBE0": 0.5, "r²SCAN": 0.35, "PBEsol": 0.29, "PBEsol on the mesh": 0.29}, "principal_values_in_HSE06_MHz": [-14.8, -14.3, -13.0], "axis_of_b_in_HSE06": "0.10 0.90 0.42", "quadrupole_coupling_eQVzz/h_MHz": {"HSE06": 6.75, "DD-PBE0": 6.74, "r²SCAN": 6.01, "PBEsol": 5.27, "PBEsol on the mesh": 5.18}, "η_in_HSE06": 0.58}, {"nucleus": "²⁷Al", "count": 1, "place_Å": "-1.08 -2.60 -1.21", "from_the_nearest_atom_with_the_most_spin_Å": 1.91, "neighbours": "4 N at 1.83 to 1.91 Å", "spin_on_each_atom": {"HSE06": -0.001, "DD-PBE0": -0.001, "r²SCAN": -0.003, "PBEsol": 0.002, "PBEsol on the mesh": 0.002}, "spin_in_its_sphere_in_HSE06": {"s": -0.003, "p": -0.005, "d": 0.004}, "isotropic_a_MHz": {"HSE06": -12.9, "DD-PBE0": -12.8, "r²SCAN": -13.4, "PBEsol": -11.6, "PBEsol on the mesh": -11.5}, "axial_b_MHz": {"HSE06": 0.72, "DD-PBE0": 0.72, "r²SCAN": 0.56, "PBEsol": 0.47, "PBEsol on the mesh": 0.47}, "principal_values_in_HSE06_MHz": [-13.9, -13.3, -11.4], "axis_of_b_in_HSE06": "-0.26 0.94 -0.22", "quadrupole_coupling_eQVzz/h_MHz": {"HSE06": 6.62, "DD-PBE0": 6.61, "r²SCAN": 6.05, "PBEsol": 5.58, "PBEsol on the mesh": 5.5}, "η_in_HSE06": 0.17}], "agreement_between_methods": {"about": "Each is against HSE06. The overlap is 1 − Σ|s − s′|/Σ(|s| + |s′|) over all atoms, and is 1 where their spins are the same. The counts and the mean are over the shells above that have a principal value of 5 MHz or more in HSE06, and the mean is of the changes' sizes, in the principal value whose axis lies nearest to that of HSE06's largest. DD-PBE0 has nearly HSE06's share of exact exchange in this host, so their agreement is little test.", "DD-PBE0": {"overlap_of_the_atoms'_spins": 1.0, "shells_with_the_same_sign_of_a": "7 of 7", "same_strongest_shell": true, "mean_change_in_the_largest_principal_value_percent": 1}, "r²SCAN": {"overlap_of_the_atoms'_spins": 0.95, "shells_with_the_same_sign_of_a": "7 of 7", "same_strongest_shell": true, "mean_change_in_the_largest_principal_value_percent": 11}, "PBEsol": {"overlap_of_the_atoms'_spins": 0.83, "shells_with_the_same_sign_of_a": "6 of 7", "same_strongest_shell": true, "mean_change_in_the_largest_principal_value_percent": 32}}, "host_crystal": {"space_group": "P6_3mc", "primitive_cell_Å": ["3.1071 0.0000 0.0000", "-1.5536 2.6908 0.0000", "0.0000 0.0000 4.9789"], "supercell_matrix": [[-4, 0, 0], [1, -2, 2], [2, 5, 0]], "nearest_image_Å": 12.4}, "run_times": ["a rough start in PBEsol or PBEsol+U, an HSE06 relaxation, and the couplings in HSE06 and then in the three other methods, and in PBEsol on a mesh, in VASP (160 atoms): 2,675 s on 16 vCPUs (Intel Xeon)."]}